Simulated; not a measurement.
{"formula": "MgCdO2", "space_group": "Cm", "property": "point defect", "of": {"defect": "Li on Mg's site", "site": ["Mg", "2a", 0, 0, 0]}, "method": {"name": "r²SCAN supercell at one k-point, searched from several starting structures in PBEsol, relaxed in VASP, given its energies by single points in our DFT code, corrected for its size, and set against HSE06's band edges", "program": "VASP 6.6.1 for the supercells' structures, with our DFT code for their energies, our DFT code for the band edges and the permittivity, and pydefect 0.10.1 for the correction", "known_error": "Twenty-four acceptors' levels were 0.26 eV from measured ones on average, and mostly too deep, and localised holes were up to 0.8 eV too deep; formation energies were 0.5 eV off for Schottky and Frenkel pairs, nearly all in halides, and a like calculation of neutral oxygen vacancies was 0.8 eV off. All those tests but the oxygen vacancies' had VASP's energies for the supercells, and not our DFT code's. The cells weren't relaxed again in our DFT code, which would usually change the energies only slightly."}, "notes": ["Charges from +1 to −1 were calculated, in a supercell of 72 atoms whose images lie 10.1 Å apart. There, at one mean-value k-point, away from Γ, VASP relaxed eleven defect structures with PBEsol, and then, with r²SCAN, the best at each charge that the defect held. A relaxation stops, often at its first step in the second functional, once it is predicted to gain under 4 meV more in the first or 8 meV in the second, and that gain is counted. One that runs out of steps may have up to 50 meV left. The size correction (after Kumagai and Oba) uses a static permittivity of 7.3 to 8.1 by axis. Of two sites it is on the one that is lowest at a charge of −1, by 0.04 eV in PBEsol. Its other charges were started only there, and on another site its levels may differ.", "This Li has no valence electron left to give once the defect's charge is −1, so at +1 the further holes are on the host's atoms. Only the nearest neighbours are listed, so longer bonds may be left out. HSE06 often makes so wide a gap too narrow, by a few tenths of an eV or, in the widest, by over 2 eV, so levels may lie further from one edge or both than is given, and one just inside the true gap may be missed. The edges' error also passes into the formation energies of charged states, and of those with a shallow or localised carrier.", "The remaining notes are on the crystal's structure and ground state.", "The gap of an oxide of Zn, Cd, In or tetravalent Sn in r²SCAN is often half the real one."], "caution": "Some of these results are doubtful; see the notes after them.", "structure": {"cell": {"a": 11.229, "b": 3.363, "c": 5.952, "beta": 99.67}, "sites": [["Mg", "2a", 0, 0, 0], ["Mg", "2a", 0.2581, 0, 0.7583], ["Cd", "2a", 0.5074, 0, 0.5137], ["Cd", "2a", 0.7488, 0, 0.2342], ["O", "2a", 0.0811, 0, 0.7308], ["O", "2a", 0.3088, 0, 0.4593], ["O", "2a", 0.549, 0, 0.1668], ["O", "2a", 0.8222, 0, 0.9148]], "relaxed_in": "r²SCAN", "starting_structure": "a calculated one from the Alexandria database"}, "values": {"host_band_gap_eV": 2.42, "stable_charges": null, "transition_levels": [{"charges": "+1/0", "above_valence_band_eV": null, "below_conduction_band_eV": null}, {"charges": "0/-1", "above_valence_band_eV": null, "below_conduction_band_eV": null}], "formation_energy_with_fermi_level_at_valence_band_top_eV": {"+1": null, "0": 1.53, "-1": 2.43}, "formation_energy_with_fermi_level_in_mid_gap_eV": 1.22, "growth_for_these_energies": {"favours_the_defect": "most", "chemical_potentials_from_elements_at_0_K_eV": {"Li": -2.43, "Mg": -4.85}, "in_equilibrium_with": ["the phases into which the crystal would decompose, in its place", "O₂ gas at 1000 K and 1 bar", "solid CdO from the Materials Project", "solid MgO from the Materials Project", "solid Li₂CdO₂ from OQMD"]}, "unpaired_electrons": {"+1": null, "0": 1, "-1": 0}}, "ground_state": {"method": "r²SCAN", "program": "our DFT code", "energy_above_hull_meV_per_atom": 121, "magnetic_order": "none"}, "notes_on_the_results": {"notes": ["Aligned by the mean electrostatic potential, HSE06's valence-band top lies 0.72 eV below r²SCAN's, and its conduction-band bottom 0.25 eV above r²SCAN's, whose gap is 1.45 eV with the supercell's settings. Unless it is said below, a deep level stays put while those edges move, so its depth changes by that edge's shift.", "The formation energies and levels are from single points in our DFT code with r²SCAN, at the same k-point, on the structures that VASP relaxed: the perfect cell's and the defect's at charges of +1, 0 and −1, and also as the trapped hole distorts it. The elements' energies are our DFT code's too, as the chemical potentials are. The structures, the spins, the orbitals that decide which states count and the relaxation that follows a capture are VASP's. So are r²SCAN's own gap and band edges above, and the energy by which the perfect crystal traps a carrier, which therefore compares only roughly with the energies here.", "The level (+1/0) isn't settled, since if the localised hole comes out too deep, it comes out too near the valence band. At the level (0/−1) the hole is localised on a single O (one with 2 Cd, 1 Li and 1 Mg neighbours). Its energy is taken from the orbital that it empties, in the distorted cell with that orbital filled, since r²SCAN would spread it out, and moves with the valence-band top from r²SCAN to HSE06. In our tests holes that spread this far over their neighbours came out 0.2 to 0.3 eV too deep in a cell of the usual size.", "At a charge of −1, it has 4 O at 1.99 to 2.03 Å, where Mg had 4 O at 1.98 Å. At a charge of +1, it has 4 O at 1.88 to 1.96 Å, where Mg had 4 O at 1.98 Å, and lies 0.4 Å off the site, and 2 O atoms have moved 0.8 to 0.9 Å off their sites, and two O have formed a bond of 1.51 Å. At a charge of 0 the defect has the localised hole. 44% of its orbital is on one O, with 28% in all on two more O and 14% in all on two Cd nearby. The first O's bond to Mg, of 1.93 Å, lengthens by 0.05 Å, its bond to Li, of 1.99 Å, lengthens by 0.14 Å, and its 2 bonds to Cd, of 2.16 Å, lengthen by 0.04 Å.", "These energies put the crystal 121 meV per atom above its competing phases of other formulas, so it is taken as level with them, which narrows the chemical potentials' range or fixes them.", "The following capture's numbers are only for information, and aren't settled, since the carrier is loosely trapped, and in GaN such a one's emission came out 0.8 eV too low. At a charge of 0 the defect can capture an electron from the conduction-band bottom, which frees 1.52 eV. The atoms then move, by 1.4 amu^½ Å in mass-weighted distance, and give 0.46 eV to phonons, so the emission peaks at 1.06 eV. Of that relaxation, 0.22 eV is the correction for the cell's size, mostly for the ions' polarisation beyond it. The motion and its forces are only those within the cell. By the forces that set off that motion, the phonons' mean energy is 59 meV, and so the Huang–Rhys factor is 7.8. That makes the band 0.39 eV wide at half its height in the cold, and 0.43 eV at 300 K. The two states' parabolas cross 0.61 eV up, which is the classical barrier to capture without light. Any error in HSE06's gap passes into these energies.", "By this method a hole also traps itself in the perfect crystal, by perhaps 0.16 eV, so no more than the rest of its depth binds it to the defect.", "O₂ is taken as no richer than at 1000 K and 1 bar, and all else is at 0 K. No growth is in equilibrium with so unstable a crystal. Its own atoms' chemical potentials are on average 0.12 eV higher than those that are used, and one element's may be many times that, which would shift the formation energies, but not the levels.", "With two or more holes, this defect may have a lower structure than the search found, since two O atoms can then bond, and not every pair was tried. So the values that this is likeliest to change aren't given, and the others are for the structures that were found.", "The remaining notes are on the crystal's structure and ground state.", "Another structure of this formula, one from OQMD in space group R-3m, lies 62 meV per atom below the crystal."]}, "run_times": {"this_property": ["Our DFT code, r²SCAN single point (8 atoms, 80 k-points): 5 s on 4 vCPUs (AMD EPYC).", "Our DFT code, HSE06 single point (8 atoms, 128 k-points): 41 s on 16 vCPUs (AMD EPYC).", "Our DFT code, r²SCAN single point with band energies (8 atoms, 225 k-points, bands at 4 k-points): 7 s on 4 vCPUs (AMD EPYC).", "Our DFT code, r²SCAN DFPT Γ-point phonons, permittivity and Born charges with their ground state (8 atoms, 216 k-points, further k-points of its own for the field's response): 83 s on 16 vCPUs (AMD EPYC).", "pydefect, finite-size charge corrections, 18 runs: 2 to 4 s each on 4 vCPUs (AMD EPYC), summing to 45 s.", "Our DFT code, r²SCAN single point, 5 runs (72 atoms, 1 k-point): from 21 s (charged cell) to 63 s (spin-polarised) on 4 vCPUs (Intel Xeon), summing to 2.8 min.", "Our DFT code, r²SCAN single point with band energies (8 atoms, 225 k-points, bands at 19 k-points): 28 s on 4 vCPUs (Intel Xeon).", "Its runs, timed or not, include those on the perfect crystal, and any on an element, but not those behind its hull of competing phases."]}}